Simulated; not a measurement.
{"formula": "SrAl2SiS6", "space_group": "C2/c", "property": "surface energy and band edges", "of": {"face": "(1 1 0)", "termination": "S, with S at 0.29 Å and SrAl at 0.48 Å beneath it as cut"}, "method": {"name": "r²SCAN+rVV10 on a slab", "program": "dft"}, "notes": ["The cut breaks 6.9 Sr–S (2.99 to 3.29 Å) and 3.5 Al–S (2.27 Å) bonds per nm², for the two new faces together.", "The slab is bare and stoichiometric. A learned potential (PET-OMat) chose its cut and starting positions, from which r²SCAN+rVV10 relaxed it.", "The remaining notes are on the crystal's structure and ground state.", "The gap in r²SCAN+rVV10 is typically 20 to 30% too narrow, by our tests."], "caution": "Some of these results are doubtful; see the notes after them.", "values": {"surface_energy_J_per_m2": null, "ionisation_energy_eV": null, "electron_affinity_eV": null}, "structure": {"cell": {"a": 12.425, "b": 13.017, "c": 6.716, "beta": 115.27}, "sites": [["Sr", "4e", 0, 0.1463, 0.25], ["Al", "8f", 0.2349, 0.0854, 0.8668], ["Si", "4e", 0, 0.6962, 0.25], ["S", "8f", 0.0745, 0.3837, 0.0545], ["S", "8f", 0.1397, 0.2312, 0.6952], ["S", "8f", 0.1589, 0.0333, 0.0946]], "relaxed_in": "r²SCAN+rVV10", "starting_structure": "a calculated one from the Alexandria database", "slab": {"atoms": 40, "thickness_A": 17.0, "surface_cell": {"a": 6.72, "b": 9.0, "gamma": 72.9}}}, "ground_state": {"method": "r²SCAN+rVV10", "program": "dft", "energy_above_hull_meV_per_atom": 81, "magnetic_order": "none"}, "notes_on_the_results": {"notes": ["More than 3.5 Å below the face, neighbouring atoms move 1.6 Å against each other as the slab relaxes, so it may no longer be a piece of this crystal. So its figures are unreliable, and none is given as a value."], "on_the_method": {"known_error": "None applies, since it gives no value."}}, "run_times": {"this_property": ["The learned potential PET-OMat, first guess at the structure, which DFT may not use (20 atoms): 15 s on 4 vCPUs (AMD EPYC).", "The learned potential PET-OMat, screening and relaxations of candidate slabs, 3 runs (at most 128 atoms): from 84 s (1 face) to 8.7 min (14 faces) on 16 vCPUs (Intel Xeon), summing to 12 min.", "r²SCAN+rVV10 relaxation in a fixed cell, 6 runs (cell with vacuum): from 54 s (40 atoms, 6 k-points, 19 steps) to 96 s (80 atoms, 2 k-points, 8 steps) on 16 vCPUs (Intel Xeon), summing to 7.1 min.", "r²SCAN+rVV10 single point, 10 runs: from 7 s (20 atoms, 48 k-points) to 88 s (120 atoms, 6 k-points, cell with vacuum) on 16 vCPUs (Intel Xeon), summing to 7.4 min.", "r²SCAN+rVV10 single point (20 atoms, 3×3×3 k-mesh): 13 s on 4 vCPUs (Intel Xeon).", "r²SCAN+rVV10 single point with band energies, 2 runs (6 k-points, bands at 14 k-points, cell with vacuum): 1.9 min (100 atoms) and 5.6 min (120 atoms) on 16 vCPUs (Intel Xeon).", "r²SCAN+rVV10 single point with band energies, 2 runs (20 atoms, bands at 1 k-point): 11 s (12 k-points) and 14 s (18 k-points) on 4 vCPUs (Intel Xeon).", "HSE06 single point, 3 runs: from 14 s (20 atoms, 12 k-points) to 3.1 min (80 atoms, 2 k-points, cell with vacuum) on 16 vCPUs (Intel Xeon), summing to 4.6 min.", "Together these used 10 vCPU-hours.", "These runs were for 4 cuts of its faces together."]}}